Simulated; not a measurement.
{"formula": "K2Ti2O5", "space_group": "C2/m", "property": "large polarons", "method": {"name": "r²SCAN, by Fröhlich's model and Feynman's solution of it, from the band masses, the Born charges and the vibrations at Γ", "program": "dft", "known_error": "In our tests on six simple semiconductors and halides, the electrons' coupling lay within 20% of the value that follows from measurements in five (listed by Devreese, arXiv:cond-mat/0004497) and was half of it in CuCl (whose measured phonon we took from memory), and holes, edges of d or f bands and compounds of Pb, Bi or Po weren't tested."}, "notes": ["Masses are in electron masses, at the polar phonons' energy from each band edge, and α is the Fröhlich coupling. The model leaves out short-range forces, which can trap a carrier whatever its α.", "Here k is in the reciprocal vectors of the cell that is given.", "The remaining notes are on the crystal's structure and ground state.", "In a wide-gap oxide of Ti, V, Nb, Ta, Mo or W, the gap in r²SCAN is typically 0 to 15% below the measured edge of absorption, by our tests."], "caution": "Some of these results are doubtful; see the notes after them.", "values": {"electron_frohlich_coupling": null, "electron_polaron_binding_meV": null, "electron_polaron_mass_m_e": null, "hole_frohlich_coupling": null, "hole_polaron_binding_meV": null, "hole_polaron_mass_m_e": null, "mean_longitudinal_polar_phonon_meV": null}, "structure": {"cell": {"a": 11.369, "b": 3.782, "c": 6.619, "beta": 99.8}, "sites": [["K", "4i", 0.4042, 0, 0.6511], ["Ti", "4i", 0.1476, 0, 0.9066], ["O", "2a", 0, 0, 0], ["O", "4i", 0.1255, 0, 0.6443], ["O", "4i", 0.3226, 0, 0.014]], "relaxed_in": "r²SCAN", "starting_structure": "a calculated one from the Materials Project"}, "ground_state": {"method": "r²SCAN", "program": "dft", "energy_above_hull_meV_per_atom": 0, "magnetic_order": "none"}, "notes_on_the_results": {"notes": ["A polar vibration is so soft that the coupling depends on small errors in the forces. The lowest polar one lies at 6i cm⁻¹, and its kinetic energy is 73% O and 26% K. Adding (2.5 meV)² to the square of each vibration's energy changes the coupling by more than our limit of 8%.", "ε∞ is 3.35 and ε₀ is too large to be sure of, and 1/ε∞ − 1/ε₀, as a mean over directions, is 0.295. The longitudinal polar modes that screen most lie between 2 and 110 meV. One mean stands for them only roughly. Of all this, only ε∞ counts as a value.", "Electrons, at the zone-boundary point k = (0, 0, 0.5): the conductivity mass is 2.5, and α uses ⟨√m⟩² = 3.3. Summed over the polar modes, α is 18.58, and with a mean phonon of 21 meV the length √(ħ/2mω) is 7.4 Å. The polaron is bound by 820 meV, and its mass is 15000. With the band's anisotropy, the coupling is taken to add to the polaron's mass as α = 23.98 would in a round band. By direction and band, the masses run from about 1.4 to 32 or more, so one mass stands for them only roughly. The polaron's binding and mass are unsure, since so strongly coupled a carrier may well trap itself and hop, which a large polaron's model doesn't describe. None of these numbers for the electrons counts as a value, since they rest on that soft vibration.", "Holes, at Γ: the conductivity mass is 2.2, and α uses ⟨√m⟩² = 2.3. Summed over the polar modes, α is 14.48, and with a mean phonon of 23 meV the length √(ħ/2mω) is 8.6 Å. The polaron is bound by 571 meV, and its mass is 2100. The polaron's binding and mass are unsure, since so strongly coupled a carrier may well trap itself and hop, which a large polaron's model doesn't describe. Another valley at a point near k = (0.86, 0.35, −0.17), 0.07 eV further from the gap, is left out. None of these numbers for the holes counts as a value, since they rest on that soft vibration.", "The lowest vibration at Γ, at 6i cm⁻¹, is too near zero to tell whether the crystal would distort."]}, "run_times": {"this_property": ["r²SCAN DFPT Γ-point phonons, permittivity and Born charges with their ground state (9 atoms, 72 k-points, further k-points of its own for the field's response): 15 s on 16 vCPUs (AMD EPYC).", "r²SCAN single point with band energies, 7 runs (9 atoms, 72 k-points): from 6 s (bands at 11 k-points) to 9 s (bands at 22 k-points) on 4 vCPUs (AMD EPYC), summing to 55 s.", "Together these used 7.7 vCPU-minutes."]}}